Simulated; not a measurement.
{"formula": "NiI3", "space_group": "C2/m", "property": "band gap", "method": {"name": "HSE06, without phonons or spin–orbit coupling", "program": "dft", "known_error": "In our tests HSE06 left no gap in two magnets that are measured to have one of about 1 eV or more."}, "notes": ["The calculation keeps the crystal's symmetry, so it could miss a gap that needs orbitals or charges to order, or atoms to pair.", "The remaining notes are on the crystal's structure and ground state.", "r²SCAN+U+rVV10 can choose the wrong magnetic order, or give one to a crystal that really has none."], "caution": "Some of these results are doubtful; see the notes after them.", "values": {"band_gap_eV": 0.0, "sizes_of_the_largest_moments_within_atomic_spheres_μB": {"Ni": 1.49}}, "structure": {"cell": {"a": 6.816, "b": 12.478, "c": 6.875, "beta": 119.8}, "sites": [["Ni", "4g", 0, 0.162, 0], ["I", "4i", 0.2528, 0, 0.2538], ["I", "8j", 0.2384, 0.1715, 0.7589]], "relaxed_in": "r²SCAN+U+rVV10 (U = 2.4 eV on Ni)", "starting_structure": "a calculated one from the Open Quantum Materials Database"}, "ground_state": {"method": "r²SCAN+U+rVV10", "program": "dft", "energy_above_hull_meV_per_atom": 113, "band_gap_eV": 0.0, "band_gap_with_spin_orbit_eV": 0.0, "magnetic_order": "ferromagnetic"}, "notes_on_the_results": {"notes": ["Neither spin has a gap at the Fermi level in HSE06.", "HSE06's run for the gap ends with other moments than the ground state's: the net moment per formula unit goes from 1.76 to 1.36 μB.", "The remaining notes are on the crystal's structure and ground state.", "The crystal comes out as a metal with its U, which suits insulators: a U favours moments, and an order of charges or orbitals that would open a gap can be missed."]}, "run_times": {"this_property": ["HSE06 single point with band energies, 2 runs (8 atoms, 4×4×4 k-mesh, bands at 6 k-points, spin-polarised): 75 s to 1.7 min each on 16 vCPUs (Intel Xeon).", "PBEsol+U single point, 2 runs (8 atoms, 20 k-points, spin-polarised): 9 s each on 4 vCPUs (Intel Xeon).", "PBEsol+U search for the lowest filling of the orbitals (8 atoms, 20 k-points, spin-polarised, light settings): 67 s on 4 vCPUs (Intel Xeon).", "Together these used 53 vCPU-minutes."]}}